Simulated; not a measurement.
{"formula": "K3VO3S", "space_group": "P2_1/m", "property": "point defect", "of": {"defect": "Sm on K's site", "site": ["K", "2e", 0.7194, 0.25, 0.223]}, "method": {"name": "HSE06 supercell at one k-point, with the atoms held where r²SCAN left them after a search in PBEsol, and corrected for its size, with the 4f electrons of Sm held in the core, as many as Sm³⁺ has", "program": "VASP 6.6.1, with our DFT code for the band gap and the permittivities, and pydefect 0.10.1 for the correction", "known_error": "This sort of defect wasn't checked systematically, but donors' levels deeper than 0.1 eV were 0.3 eV from measured ones on average, and anion vacancies' 0.5 eV; any level at which the 4f shell of Sm gains or loses an electron is missing, and so is any charge that needs one."}, "notes": ["The 4f electrons of Sm are held in the core, so any band edge, level or trapping that they would bring is left out.", "Each charge's spin was chosen at a k-point that splits degenerate levels, and in PBEsol unless another came close there, so a higher one may be the true one. Only the nearest neighbours are listed, so longer bonds may be left out.", "The remaining notes are on the crystal's structure and ground state.", "In a chromate or an alkali metal's vanadate, the gap in r²SCAN can be too wide, as four were by 15 to 23% in our tests."], "caution": "Some of these results are doubtful; see the notes after them.", "structure": {"cell": {"a": 6.595, "b": 5.872, "c": 8.77, "beta": 103.12}, "sites": [["K", "2e", 0.1865, 0.25, 0.0313], ["K", "2e", 0.2551, 0.25, 0.4996], ["K", "2e", 0.7194, 0.25, 0.223], ["V", "2e", 0.8019, 0.25, 0.709], ["O", "2e", 0.6891, 0.25, 0.5157], ["O", "4f", 0.0485, 0.5161, 0.2425], ["S", "2e", 0.5556, 0.25, 0.8475]], "relaxed_in": "r²SCAN", "starting_structure": "a calculated one from the Materials Project"}, "values": {"host_band_gap_eV": 4.34, "stable_charges": null, "transition_levels": [{"charges": "+2/+1", "above_valence_band_eV": 2.73, "below_conduction_band_eV": 1.61}, {"charges": "+1/0", "above_valence_band_eV": 2.76, "below_conduction_band_eV": 1.57}, {"charges": "0/-1", "above_valence_band_eV": null, "below_conduction_band_eV": null}]}, "ground_state": {"method": "r²SCAN", "program": "our DFT code", "energy_above_hull_meV_per_atom": 0, "magnetic_order": "none"}, "notes_on_the_results": {"notes": ["Charges from +2 to −2 were calculated, in a supercell of 64 atoms whose images lie 11.3 Å apart. There, at one mean-value k-point, away from Γ, VASP relaxed 21 defect structures with PBEsol, and then, with r²SCAN, the best at each charge that the defect held. A relaxation stops, often at its first step in the second functional, once it is predicted to gain under 4 meV more in the first or 8 meV in the second, and that gain is counted. One that runs out of steps may have up to 50 meV left. The size correction (after Kumagai and Oba) uses a static permittivity of 5.9 to 7.6 by axis. Of three sites it is on the one that is lowest at a charge of +2, by 0.24 and 0.60 eV in PBEsol. Its other charges were started only there, and on another site its levels may differ.", "VASP then ran HSE06 on four of the defect's structures and on the perfect cell, with the atoms held. Those are the states that were stable in r²SCAN or might become so, and the hybrid hasn't tested any other charge. The valence-band top is the perfect cell's highest level, moved by r²SCAN's step from its k-point to the true top, and the gap of 4.3 eV is HSE06's by our DFT code.", "The study in r²SCAN has these doubts. At a charge of −1, but for the move of the conduction-band bottom to HSE06's, electrons are bound hardly more deeply than in the perfect crystal, if at all, and may lie on the host. So that charge isn't counted. Whether a charge more negative than 0 is stable isn't known, since that turns on an energy that this method can't give. The hybrid ran only on its structures, so a level beside a charge of −1 isn't settled here either.", "As the Fermi level rises through the gap, the defect's charge seems to go from +2 to +1, then 0, then −1. (+2/+1) lies 2.73 eV above the valence-band top and 1.61 eV below the conduction-band bottom. (+1/0) lies 2.76 eV above the valence-band top and 1.57 eV below the conduction-band bottom. (0/−1) isn't settled, and came out 2.85 eV above the valence-band top and 1.48 eV below the conduction-band bottom.", "Counting from the valence-band top, the study from r²SCAN's energies, in the same gap, has (+2/+1) at 2.61 eV; (+1/0) at 3.15 eV; (0/−1) at 3.57 eV. Not all of that study's levels are settled.", "At a charge of +2, it has 3 O at 2.28 Å and 3 S at 3.04 Å, where K had 3 O at 2.62 to 2.65 Å and 3 S at 3.22 to 3.43 Å. At a charge of +1, with one unpaired electron and 82% of the atoms' spin on one V, it has 3 O at 2.25 Å and 3 S at 3.07 to 3.11 Å, where K had 3 O at 2.62 to 2.65 Å and 3 S at 3.22 to 3.43 Å. At a charge of 0, with two unpaired electrons and 89% of the atoms' spin on two V, it has 3 O at 2.20 to 2.24 Å and 3 S at 3.11 to 3.18 Å, where K had 3 O at 2.62 to 2.65 Å and 3 S at 3.22 to 3.43 Å. At a charge of −1, with one unpaired electron and 92% of the atoms' spin on three V, it has 3 O at 2.19 Å and 3 S at 3.12 to 3.22 Å, where K had 3 O at 2.62 to 2.65 Å and 3 S at 3.22 to 3.43 Å.", "At a charge of +1, HSE06 leaves a force of 3.4 eV/Å, net of any in the perfect cell, on an atom, so that state might gain up to some tenths of an eV by relaxing.", "The charge +1 is stable by only 0.01 eV, which is within this method's error, so it may not be stable at all. In such a compound of V, HSE06's gap may be too wide as well as too narrow, and the levels' depths err with it."]}, "run_times": {"this_property": ["Our DFT code, r²SCAN single point (16 atoms, 36 k-points): 10 s on 4 vCPUs (Intel Xeon).", "Our DFT code, HSE06 single point with band energies (16 atoms, 18 k-points, bands at 3 k-points): 74 s on 16 vCPUs (AMD EPYC).", "Our DFT code, r²SCAN single point with band energies (16 atoms, 75 k-points, bands at 4 k-points): 15 s on 4 vCPUs (Intel Xeon).", "Our DFT code, r²SCAN DFPT Γ-point phonons, permittivity and Born charges with their ground state (16 atoms, 36 k-points, further k-points of its own for the field's response): 24 s on 16 vCPUs (AMD EPYC).", "pydefect, finite-size charge corrections, 22 runs: 2 to 3 s each on 4 vCPUs, summing to 46 s.", "Its runs, timed or not, include those on the perfect crystal, and the semilocal search for the defect's structures."]}}